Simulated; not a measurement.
{"formula": "HfFeSb", "space_group": "P-62m", "property": "altermagnetism and spin splitting", "method": {"name": "r²SCAN", "program": "dft", "known_error": "Its classing of a given order agreed with a second analysis for all 137 antiferromagnets in our tests, so it is as sure as the calculated order and structure."}, "notes": ["These values belong to the calculated collinear order, which may well not be the real one, and another order would have others.", "The values leave out spin–orbit coupling.", "The remaining notes are on the crystal's structure and ground state.", "r²SCAN puts the magnetic metals Cr, Fe and Co too low in energy beside many of their compounds, so one that has been made can seem unstable, most of all where that element is among its competing phases.", "r²SCAN can give a metal moments that are too large, or that the real one lacks, and can choose the wrong order."], "caution": "The crystal's structure or ground state is in some doubt; see the notes after the results.", "values": {"is_altermagnet": false, "largest_spin_moment_within_a_sphere_μB": 2.4}, "structure": {"cell": {"a": 7.003, "c": 3.849}, "sites": [["Hf", "3f", 0.4079, 0, 0], ["Fe", "3g", 0.7431, 0, 0.5], ["Sb", "1a", 0, 0, 0], ["Sb", "2d", "1/3", "2/3", 0.5]], "relaxed_in": "r²SCAN", "starting_structure": "a guess, made by putting other elements into a known structure and scaling its cell"}, "ground_state": {"method": "r²SCAN", "program": "dft", "energy_above_hull_meV_per_atom": 153, "magnetic_order": "antiferromagnetic"}, "notes_on_the_results": {"notes": ["In the calculated order, spins are parallel out to 3.85 Å, and opposed in 2/3 of the Fe–Fe pairs at 4.58 Å and in none at 4.95 Å. The real crystal's pattern can be another.", "It isn't an altermagnet, since a translation takes one spin's atoms to the other's, which makes the two spins' bands the same at every k-point. None of the orders that were searched is one.", "The remaining notes are on the crystal's structure and ground state.", "Another structure of this formula, one from OQMD in space group F-43m, lies 71 meV per atom below the crystal.", "A non-collinear magnetic order, of which none was calculated, is likely to be lower.", "In its magnetic order, a distortion strains the crystal by up to 0.3% and shifts atoms by up to 0.05 Å, which is averaged out in the structure that is given."]}}